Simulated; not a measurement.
{"formula": "AlTe", "space_group": "P-3m1", "property": "orbital make-up of the electronic states", "method": {"name": "r²SCAN+rVV10, with Löwdin's projections of the states", "program": "our DFT code", "known_error": "In our tests on 61 crystals, our DFT code and VASP agreed within 0.05 eV on a centre and 1 point on a share nine times in ten, but another choice of orbitals often changes a share by 10 to 60% of itself, and typically moves a centre by 0.1 eV, or by 0.3 for an early metal's d and 0.7 for a metal's p."}, "notes": ["Our DFT code projects the states on free atoms' orbitals, made orthogonal by Löwdin's method, and our own script averages over energy, so counts and shares are approximate.", "A shell's centre is the mean energy of the middle 80% of its filled states, over all its element's atoms, and its marks are the means around their 10% and 90% points. Its count includes its share of the bonds, so a formally empty shell has one too.", "Energies are from the valence-band top, and states are counted down to −17 eV. A shell may have gaps between its marks, so its centre is a mean and needn't be a level. Weight in a distant band can pull a mark far out, and the centre too.", "The shares of the highest filled and the lowest empty state are means over any states that are degenerate with them. Those within 0.3 eV can differ, since a flatter band nearby can outweigh that state.", "The rest of the states lies in shells that aren't named, such as most elements' outer s, or in no orbital, as between the atoms.", "These states are calculated without spin–orbit coupling, which would split Te 5p.", "The remaining notes are on the crystal's structure and ground state.", "Without spin–orbit coupling, a narrow gap in r²SCAN+rVV10 of a compound of Sb, Te, Hg or Tl can be too wide as well as too narrow."], "structure": {"cell": {"a": 4.101, "c": 8.633}, "sites": [["Al", "2c", 0, 0, 0.1476], ["Te", "2d", "1/3", "2/3", 0.2928]], "relaxed_in": "r²SCAN+rVV10", "starting_structure": "a calculated one from the Alexandria database"}, "values": {"filled_shells": {"Al 3p": {"electrons_per_atom": 1.9, "centre_eV": null, "lower_mark_eV": null, "upper_mark_eV": -1.5}, "Te 5s": {"electrons_per_atom": 1.7, "centre_eV": -11.65, "lower_mark_eV": -12.4, "upper_mark_eV": -7.4}, "Te 5p": {"electrons_per_atom": 4.3, "centre_eV": -3.16, "lower_mark_eV": -5.8, "upper_mark_eV": -1.5}}, "shares_within_0.3_eV_of_the_valence_band_top_percent": {"Te 5p": 67, "Al 3p": 22, "Te 5s": 1, "the rest": 10}, "shares_within_0.3_eV_of_the_conduction_band_bottom_percent": {"Al 3p": 45, "Te 5p": 26, "Te 5s": 6, "the rest": 24}, "shares_of_the_highest_filled_state_percent": {"Te 5p": 71, "Al 3p": 19, "Te 5s": 1, "the rest": 10}, "shares_of_the_lowest_empty_state_percent": {"Al 3p": 39, "Te 5p": 27, "Te 5s": 5, "the rest": 29}}, "ground_state": {"method": "r²SCAN+rVV10", "program": "our DFT code", "energy_above_hull_meV_per_atom": 6, "magnetic_order": "none"}, "notes_on_the_results": {"notes": ["Part of Al 3p lies far down, among the s bands, which pull its lower mark down to −11.8 eV, and can pull its centre too, which comes out at −4.26 eV, so neither is given as a value.", "The remaining notes are on the crystal's structure and ground state.", "The crystal's relaxation began in space group C2/m with 4 atoms in the primitive cell, and ended within 0.03 Å of the higher symmetry of space group P-3m1."]}, "run_times": {"this_property": ["Our DFT code, r²SCAN+rVV10 single point with density of states (4 atoms, 147 k-points, 1,792-point k-mesh for the density of states): 8 s on 16 vCPUs (AMD EPYC)."]}}